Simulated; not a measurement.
{"formula": "BaIn2O4", "space_group": "Fd-3m", "property": "electric field gradients and quadrupole couplings", "method": {"name": "r²SCAN", "program": "dft", "known_error": "In our tests on 74 crystals, 83 quadrupole couplings of various elements lay typically 10% from the measured ones, and within 25% four times in five, though small ones can be far off."}, "notes": ["The gradients are for atoms at rest. Vzz is the tensor's principal value of largest size. A coupling is the size of eQVzz/h, for the isotope's tabulated quadrupole moment Q (Stone, IAEA, INDC(NDS)-0833, 2021).", "Spin–orbit coupling is left out, which can move the gradients at and beside In. In our tests it moved some heavy elements' by next to nothing, and Bi's in Bi₂Se₃ by over half.", "The remaining notes are on the crystal's structure and ground state.", "The gap of an oxide of Zn, Cd, In or tetravalent Sn in r²SCAN is often half the real one."], "caution": "The crystal's structure or ground state is in some doubt; see the notes after the results.", "values": {"sites": {"Ba": {"Vzz_1e21_V_per_m2": 0.0}, "In": {"Vzz_1e21_V_per_m2": -9.68, "asymmetry": 0.0, "Vzz_axis": "along ⟨111⟩", "isotope": "115In", "quadrupole_coupling_size_MHz": 181, "highest_NQR_line_MHz": 30.1}, "O": {"Vzz_1e21_V_per_m2": -6.81, "asymmetry": 0.0, "isotope": "17O", "quadrupole_coupling_size_MHz": 4.21, "highest_NQR_line_MHz": 1.26}}}, "structure": {"origin_choice": 2, "cell": {"a": 9.654}, "sites": [["Ba", "8a", 0.125, 0.125, 0.125], ["In", "16d", 0.5, 0.5, 0.5], ["O", "32e", 0.2717, 0.2717, 0.2717]], "relaxed_in": "r²SCAN", "starting_structure": "a calculated one from the Open Quantum Materials Database"}, "ground_state": {"method": "r²SCAN", "program": "dft", "energy_above_hull_meV_per_atom": 65, "magnetic_order": "none"}, "notes_on_the_results": {"notes": ["Among the atoms of In, Vzz lies along 4 different directions.", "By Löwdin's projections, In's p orbital along the axis of Vzz holds 0.41 electrons, and the two across it 0.38 each on average. These counts move charge from anions to cations, so they compare only between sites with like neighbours, and to about 0.03 electron. In our tests an imbalance of under 0.2 electron followed the gradient poorly.", "The remaining notes are on the crystal's structure and ground state.", "The crystal lies 65 meV per atom above another structure of this formula, one from OQMD in space group P2_1/m.", "Another structure of this formula, one from the Materials Project in space group P2_1/c, lies 45 meV per atom below the crystal."]}, "run_times": {"this_property": ["r²SCAN single point with electric field gradients (14 atoms, 6×6×6 k-mesh): 8 s on 4 vCPUs (AMD EPYC).", "r²SCAN single point (14 atoms, 6×6×6 k-mesh): 10 s on 4 vCPUs (AMD EPYC).", "Together these used 72 vCPU-seconds."]}}